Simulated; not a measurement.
{"formula": "MgZrIrCu", "space_group": "F-43m", "property": "optical response and colour of a metal", "method": {"name": "r²SCAN", "program": "dft", "known_error": "In our tests on 21 metals, its reflectance near 633 nm missed the measured one by 4 percentage points in the median, but by 19 to 28 in copper, TiN and AuAl₂, and in an earlier test by 38 in VN."}, "notes": ["The spectrum is that of independent particles, without local fields or spin–orbit coupling. The free electrons' damping isn't calculated, but taken as 0.1 eV. The transitions between bands are smeared by 0.1 eV, and their lifetimes, which would smooth peaks and dips, are left out.", "A reflectance is a flat surface's at normal incidence, and the colour is that of its mirror reflection in daylight. They and ε are means over polarisations. The film is free-standing and has that mean ε, and the sunlight is AM1.5G. The sphere is far smaller than the wavelength, and a value for a range is a mean over photon energy. The dip is the lowest clear local minimum from 390 to 750 nm, and its place is only rough.", "r²SCAN puts the filled d bands of Cu too high, so any transitions from them begin too low, in a true metal by some tenths of an eV.", "The lowest plasmon is taken as the first energy at which ε₁ rises through zero with an ε₂ under 2, or under 5 if that zero is sharp. The strongest peak of energy loss can lie far higher. Over 8 eV ε₁ often grazes zero, so the plasmon can be many eV wide, and another zero could have counted. Its energy hasn't been tested against measurement."], "structure": {"cell": {"a": 6.386}, "sites": [["Mg", "4a", 0, 0, 0], ["Zr", "4b", 0.5, 0.5, 0.5], ["Ir", "4c", 0.25, 0.25, 0.25], ["Cu", "4d", 0.75, 0.75, 0.75]], "relaxed_in": "r²SCAN", "starting_structure": "a calculated one from the Alexandria database"}, "values": {"unscreened_plasma_energy_of_free_electrons_eV": 4.67, "lowest_plasmon_eV": 13.97, "interband_onset_eV": null, "reflectance_percent": {"450 nm": 48, "550 nm": 39, "633 nm": 44, "650 nm": 45}, "permittivity_at_633_nm": {"ε1": 1.8, "ε2": 13}, "dip_in_reflectance": {"wavelength_nm": 540, "reflectance_percent": 39}, "interband_ε2": {"0.5 eV": 51, "0.75 eV": 49, "1 eV": 34, "1.25 eV": 19, "1.5 eV": 10, "2 eV": 12, "3 eV": 19, "5 eV": 14}, "colour_CIELAB": {"L*": 70, "a*": 6, "b*": -8, "C*": 10}, "sunlight_absorbed_by_an_opaque_piece_percent": 44, "daylight_through_a_10_nm_film_percent": 34, "absorption_of_a_small_sphere_in_water_um2_per_um3": {"400 to 700 nm": 13, "700 to 1350 nm": 8.0}, "mean_interband_ε2_from_800_to_2500_nm": 32}, "ground_state": {"method": "r²SCAN", "program": "dft", "energy_above_hull_meV_per_atom": 50, "magnetic_order": "none"}, "notes_on_the_results": {"notes": ["The mean ε₁ first rises through zero at 1.64 eV, but with an ε₂ of 12 that is too damped to count as a plasmon. The lowest zero that is sharp, or has little loss, is the plasmon at 13.97 eV.", "Up to 8 eV, the mean ε₂ of the transitions between bands has local peaks of 20 at 3.0 eV and 14 at 5.0 eV. It is already over 1 at 0.3 eV, the lowest energy that is looked at, so no onset is given. A clear window, in which it stays under 1 just above the plasmon, is looked for only where the plasmon lies under 5 eV.", "Between 0.5 and 5 eV, a small sphere of it in water absorbs with its most prominent peak at 3.70 eV, where its cross-section for each volume is 50 μm² per μm³ and ε is −1.7 + 7.5i. The sphere's plasmon needs ε₁ near −3.5 and a small ε₂."]}, "run_times": {"this_property": ["r²SCAN single point with independent-particle optics (4 atoms, 1,024 k-points, 61 bands, k·p interpolation between the k-points): 26 s on 4 vCPUs (AMD EPYC)."]}}